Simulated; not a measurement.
{"formula": "Cs2MoF7", "space_group": "C2/c", "property": "relaxed structure and formation energy", "method": {"name": "r²SCAN+U (U = 2.7 eV on Mo)", "program": "dft", "known_error": "On oxides and halides with a U in our tests, it missed measured formation enthalpies by 0.03 eV per atom and volumes by 1% on average. Its competing phases and elements may have used any of our builds. Put on one zero, their energies agreed within 0.13 meV per atom in nine of ten, but about one magnetic run in fifty ended in another state."}, "notes": ["The hull is built from a list of measured and predicted phases of these elements, in the same method. Most of those were relaxed by a learned potential and then loosely by DFT, which in a few left the potential's cell as it was.", "The energies of the metals with a U, and of O₂, F₂ and Cl₂, each have a shift that is fitted to measured formation enthalpies.", "In our tests on fluorides of Cr and Co, the method favoured the metal's higher valence by about 0.2 eV per metal atom, which bears on the energy above the hull.", "A label such as F1 counts that element's sites, in the structure's order.", "The formation energy is relative to bcc Cs, Mo's fitted energy and F₂'s fitted energy.", "Our list of phases has no other structure of this formula, so none was compared.", "The gap in r²SCAN+U may be too narrow, but a U on Mo or W can also open a gap in a crystal that is really a metal.", "r²SCAN+U can choose the wrong magnetic order, or give one to a crystal that really has none.", "A U can give moments to a compound with one d electron that really has none, as it does the metal SrVO₃, and VO₂, whose ions really pair."], "caution": "Some of these results are doubtful; see the notes after them.", "values": {"formation_energy_eV_per_atom": -2.921, "energy_above_hull_meV_per_atom": 0, "band_gap_eV": 1.83, "gap_is_direct": false, "least_direct_gap_eV": 1.84, "density_g_per_cm3": 4.42, "volume_Å3_per_atom": 18.59, "magnetic_order": "ferromagnetic", "kind_of_order_is_decided_in_this_method": false, "net_moment_μB_per_formula_unit": 1.0, "dimensions_of_bonding": 3, "is_polar": false, "nearest_neighbours_Å": {"Mo–F": 1.91, "Cs–F": 2.88}, "neighbours": {"Cs": "11 F at 2.88 to 3.58 Å [2 more F at 3.91 to 3.97 Å]", "Mo": "7 F (2 at 1.91, 2 at 1.94 and 3 at 1.99 Å) [MoF₇ pentagonal bipyramid]", "F1": "1 Mo at 1.99 Å and 2 Cs at 2.88 Å", "F2": "1 Mo at 1.99 Å and 4 Cs (3 at 3.13 to 3.17 and 1 at 3.58 Å)", "F3": "1 Mo at 1.94 Å and 4 Cs at 3.23 to 3.50 Å", "F4": "1 Mo at 1.91 Å and 2 Cs at 3.03 Å"}, "lowest_mixture_of_other_formulas": [{"formula": "Cs3MoF8", "space_group": "Cmc2_1", "share_of_atoms": 0.6, "formation_energy_eV_per_atom": -2.938, "structure_is_by_analogy": true}, {"formula": "CsMoF6", "space_group": "R-3", "share_of_atoms": 0.4, "formation_energy_eV_per_atom": -2.876, "structure_is_from": "OQMD"}], "energy_above_that_mixture_meV_per_atom": -8}, "structure": {"cell": {"a": 15.056, "b": 6.626, "c": 10.911, "beta": 136.91}, "sites": [["Cs", "8f", 0.1633, 0.199, 0.247], ["Mo", "4e", 0, 0.7201, 0.25], ["F", "4e", 0, 0.4192, 0.25], ["F", "8f", 0.0835, 0.0379, 0.9074], ["F", "8f", 0.0869, 0.2872, 0.68], ["F", "8f", 0.1586, 0.3663, 0.9842]], "relaxed_in": "r²SCAN+U (U = 2.7 eV on Mo)", "before_relaxation": {"source": "a calculated one from the Alexandria database", "space_group": "C2/c", "cell": {"a": 15.326, "b": 6.787, "c": 10.897, "beta": 133.68}, "sites": [["Cs", "8f", 0.1609, 0.1739, 0.2416], ["Mo", "4e", 0, 0.696, 0.25], ["F", "4e", 0, 0.4061, 0.25], ["F", "8f", 0.0766, 0.0641, 0.898], ["F", "8f", 0.1015, 0.3029, 0.7004], ["F", "8f", 0.1442, 0.3964, 0.9868]]}}, "notes_on_the_results": {"notes": ["DFT reaches this structure both by itself and after a learned potential has taken the relaxation's first steps. No distortion of lower symmetry was looked for, except any that an order of spins or orbitals brings, so the crystal may be unstable against one.", "The lowest orders that were compared lie within 1 meV per magnetic atom of each other, so in this method the crystal would order only below about 10 K, if at all, unless other pairs of spins couple more strongly.", "The magnetic order is undecided, since the lowest states are too close to rank with confidence.", "Occupations of the d shells' natural orbitals, out of 1 for each spin, with U = 2.7 eV on Mo: Mo, majority 0.97, 0.33, 0.32, 0.31, 0.27 and minority 0.31, 0.30, 0.29, 0.24, 0.19.", "The electrons with a U may settle in several states, and this is the lowest that a search found in this cell.", "The band gap is indirect, from Γ to the zone-boundary point k = (0.5, 0.5, 0). Both edges of the gap belong to the majority spin. The least direct gap within one spin lies at a point near k = (0, 0.27, 0). Here k is in the reciprocal axes of the conventional cell."]}, "run_times": {"relaxation_and_ground_state": ["The learned potential PET-MAD, first guess at the structure, which DFT may not use (20 atoms): 21 s on 4 vCPUs (AMD EPYC).", "r²SCAN+U single point, 22 runs (spin-polarised): from 4 s (20 atoms, 36 k-points, light settings) to 38 s (20 atoms, 108 k-points) on 16 vCPUs, summing to 4.9 min.", "r²SCAN+U single point, 6 runs (20 atoms): from 14 s (36 k-points, light settings) to 86 s (24 k-points, spin-polarised) on 4 vCPUs (Intel Xeon), summing to 3.4 min.", "r²SCAN+U search for the lowest filling of the orbitals, 4 runs (20 atoms, 12 k-points, spin-polarised, light settings): 26 s to 15 min each on 4 vCPUs (Intel Xeon), summing to 25 min.", "r²SCAN+U relaxation, 6 runs (spin-polarised): from 7 s (20 atoms, 18 k-points, 2 steps) to 58 s (40 atoms, 12 k-points, 9 steps) on 16 vCPUs, summing to 4.1 min.", "r²SCAN+U single point with band energies, 2 runs (20 atoms, 108 k-points, spin-polarised): 16 s (bands at 67 k-points) and 27 s (bands at 37 k-points) on 16 vCPUs.", "Together these used 4.5 vCPU-hours."]}}